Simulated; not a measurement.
{"formula": "CrTe2", "space_group": "P-3m1", "property": "sound speeds, the Debye temperature, and rough estimates of the thermal conductivity", "method": {"name": "Christoffel's equation for sound, starting from the crystal as relaxed in r²SCAN", "program": "dft", "run_in": "r²SCAN", "by_quantity": ["Debye temperature, longitudinal speed of sound, transverse speed of sound: r²SCAN, from the elastic constants"], "in_general": "The elastic constants, from strained cells in the ground state's own method, give the speeds and the Debye temperature. Cahill's model gives the conductivity of a glass, and Slack's formula a rough one for the crystal, with no scattering calculated and the anharmonicity guessed from Poisson's ratio. In our test on 51 measured crystals, with r²SCAN's elastic constants, Slack's was typically off by a factor of 2.6, either way. The ground state's own program gives the stresses. Our own scripts fit the elastic constants to them, and apply the published formulas.", "caveats": ["r²SCAN has no long-range dispersion forces, so any speed that rests on contacts between neutral layers, chains or molecules is unsure.", "The ground state's runs didn't search the filling of the open d or f shell, so a state of lower energy, perhaps with a gap, may have been missed."]}, "notes": ["r²SCAN has no long-range dispersion forces, so any speed that rests on contacts between neutral layers, chains or molecules is unsure."], "values": {"longitudinal_sound_speed_of_a_polycrystal_in_km/s": 2.79, "shear_sound_speed_of_a_polycrystal_in_km/s": 1.44, "Debye_mean_of_the_sound_speeds_in_km/s": 1.54, "highest_sound_speed_in_any_direction_in_km/s": 3.31, "lowest_sound_speed_in_any_direction_in_km/s": 1.05, "acoustic_impedance_of_a_polycrystal_in_MRayl": 17.7, "Debye_temperature_from_the_elastic_constants_in_K": 153, "least_lattice_thermal_conductivity_at_300_K_by_Cahill's_model_in_W/(m_K)": 0.34, "lattice_thermal_conductivity_at_300_K_by_Slack's_formula_in_W/(m_K)": null}, "structure": {"cell": {"a": 3.862, "c": 6.237}, "sites": [["Cr", "1a", 0, 0, 0], ["Te", "2d", "1/3", "2/3", 0.2464]], "relaxed_in": "r²SCAN", "starting_structure": "a calculated one from the Materials Project"}, "notes_on_the_results": {"notes": ["Sound, from the elastic constants by the DFT code's r²SCAN: in a polycrystal 2.79 km/s lengthwise and 1.44 in shear, from a bulk modulus of 31.9 GPa, a shear modulus of 13.0 GPa and a density of 6.33 g/cm³. Its acoustic impedance is 17.7 MRayl.", "The three waves' speeds in km/s are 3.29, 1.95 and 1.05 along a; 2.38, 1.13 and 1.13 along c. Over all directions they range from 1.05 to 3.31.", "Debye temperature: 153 K, from a mean speed of 1.54 km/s, which is over the single crystal's directions and weights the slowest waves most.", "Cahill's model gives 0.34 W/(m K) at 300 K for the conductivity that its lattice would have as a glass, which is roughly the least that it could have.", "In r²SCAN it is a metal, whose electrons carry and scatter heat, so Slack's estimate is left out."]}, "run_times": {"this_calculation": ["r²SCAN relaxation in a fixed cell for the elastic constants, 5 runs (3 atoms, 4,332 k-points, spin-polarised): from 20 s (1 step) to 4.2 min (5 steps) on 16 vCPUs (AMD EPYC), summing to 12 min."]}}